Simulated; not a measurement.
{"formula": "InSbSe", "space_group": "Cm", "property": "Pockels effect", "method": {"name": "r²SCAN perturbation theory for χ⁽²⁾, the Raman tensors and the Born charges, and r²SCAN+rVV10 finite displacements for the vibrations at Γ, in a clamped cell at 0 K and at low optical frequency", "program": "The DFT code, with our own scripts for combining those by Veithen, Gonze and Ghosez's formula", "known_error": "In our tests on three crystals whose gaps in r²SCAN are under 1.5 eV, CdSe's r was 0.9 times the measured one, GaAs's 1.4 times, and CuCl's had the wrong sign."}, "notes": ["r is in Voigt's notation, with x along a, y along b and z normal to both. Symmetry gives the entries that aren't listed, and all change sign in the inverted crystal.", "Each largest value is over all polarisations of the light and directions of the field. The field's sense, which isn't given, is the one that makes r positive, and its parts' signs follow that.", "A field E changes the refractive index n by −n³rE/2.", "The electrons' and the ions' parts are given for the six largest entries only.", "The values leave out spin–orbit coupling.", "The remaining notes are on the crystal's structure and ground state.", "Without spin–orbit coupling, a narrow gap in r²SCAN+rVV10 of a compound of Sb, Te, Hg or Tl can be too wide as well as too narrow."], "structure": {"cell": {"a": 12.872, "b": 4.129, "c": 7.381, "beta": 115.65}, "sites": [["In", "2a", 0, 0, 0], ["In", "2a", 0.2273, 0, 0.6477], ["Sb", "2a", 0.2315, 0, 0.0343], ["Sb", "2a", 0.8854, 0, 0.2563], ["Se", "2a", 0.4497, 0, 0.7414], ["Se", "2a", 0.6363, 0, 0.4209]], "relaxed_in": "r²SCAN+rVV10", "starting_structure": "a calculated one from the Alexandria database"}, "values": {"largest_r_pm_per_V": 9.6, "largest_n3r_pm_per_V": 336, "largest_n3r_over_the_permittivity_along_the_field_pm_per_V": 22.6, "of_the_largest_r": {"light_polarised": "at θ = 35° from z and φ = 180° from x", "field": "at θ = 41° from z and φ = 180° from x", "electrons_part_pm_per_V": 4.52, "ions_part_pm_per_V": 5.08, "clamped_permittivity_along_the_field": 15.9, "vibrations_that_give_most": [{"frequency_cm-1": 63, "part_pm_per_V": 2.74, "kinetic_energy": "75% on Se and 16% on In"}, {"frequency_cm-1": 111, "part_pm_per_V": 1.32, "kinetic_energy": "53% on Sb, 27% on In and 19% on Se"}, {"frequency_cm-1": 154, "part_pm_per_V": 0.7, "kinetic_energy": "42% on Sb, 39% on Se and 19% on In"}]}, "of_the_largest_n3r": {"light_polarised": "at θ = 46° from z and φ = 180° from x", "field": "at θ = 46° from z and φ = 180° from x", "refractive_index": 3.306, "r_pm_per_V": 9.28, "electrons_part_pm_per_V": 3.8, "ions_part_pm_per_V": 5.48, "vibrations_that_give_most": [{"frequency_cm-1": 63, "part_pm_per_V": 3.46, "kinetic_energy": "75% on Se and 16% on In"}, {"frequency_cm-1": 111, "part_pm_per_V": 1.27, "kinetic_energy": "53% on Sb, 27% on In and 19% on Se"}]}, "of_the_largest_n3r_over_the_permittivity": {"light_polarised": "at θ = 39° from z and φ = 180° from x", "field": "along c", "refractive_index": 3.262, "r_pm_per_V": 9.12, "electrons_part_pm_per_V": 4.55, "ions_part_pm_per_V": 4.56, "clamped_permittivity_along_the_field": 14.0, "vibrations_that_give_most": [{"frequency_cm-1": 63, "part_pm_per_V": 2.02, "kinetic_energy": "75% on Se and 16% on In"}, {"frequency_cm-1": 111, "part_pm_per_V": 1.21, "kinetic_energy": "53% on Sb, 27% on In and 19% on Se"}]}, "r_pm_per_V": {"r33": -7.9, "r51": -6.32, "r42": -4.07, "r21": -3.72, "r13": -2.94, "r23": -2.93, "r62": -1.24, "r53": 1.07, "r11": 0.58, "r31": 0.2}, "electrons_parts_pm_per_V": {"r33": -4.46, "r51": -1.56, "r42": -0.38, "r21": 0.01, "r13": -1.31, "r23": -0.31}, "ions_parts_pm_per_V": {"r33": -3.44, "r51": -4.76, "r42": -3.69, "r21": -3.73, "r13": -1.63, "r23": -2.62}, "refractive_indices_for_light_polarised": {"at θ = 14° from z and φ = 180° from x": 3.183, "along b": 3.511, "at θ = 76° from z and φ = 0° from x": 3.692}}, "ground_state": {"method": "r²SCAN+rVV10", "program": "dft", "energy_above_hull_meV_per_atom": 31, "magnetic_order": "none"}, "notes_on_the_results": {"notes": ["The electrons' response keeps r²SCAN's own gap, which is about 0.9 eV on its k-mesh, though a mesh can miss the band edges. The cell is clamped, as above its acoustic resonances, so the part that a piezoelectric strain adds is left out."]}, "run_times": {"this_property": ["r²SCAN DFPT Raman tensors and χ⁽²⁾ with their ground state (6 atoms, 108 k-points, 847-point k-mesh for the density and further k-points of its own for the field's response): 11 min on 16 vCPUs (Intel Xeon).", "r²SCAN+rVV10 finite-difference Γ-point phonons with their ground state (6 atoms, 144 k-points): 96 s on 16 vCPUs (Intel Xeon).", "r²SCAN DFPT permittivity and Born charges with their ground state (6 atoms, 144 k-points, 864-point k-mesh for the density and further k-points of its own for the field's response): 79 s on 16 vCPUs (AMD EPYC).", "Together these used 3.7 vCPU-hours."]}}